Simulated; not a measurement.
{"formula": "V3RhC", "space_group": "C2/m", "property": "plasma frequency and Fermi velocity", "method": {"name": "r²SCAN", "program": "The DFT code and BoltzTraP2 26.3.1", "known_error": "In our tests on 28 metals, its plasma frequencies missed the measured ones by 13% in the median and were mostly too high, most of all in the magnets Fe and FeSn, at 1.7 and 2.6 times the measured."}, "notes": ["BoltzTraP2 interpolated the bands from 5007 irreducible k-points. The sums over the Fermi surface are at 300 K, without spin–orbit coupling. The plasma frequency is Drude's, unscreened. All electrons are taken to have one mean free path λ, which isn't calculated. Correlations that make electrons heavier are left out.", "These are the figures of the magnetic order that is given, and can change much with that order."], "caution": "The crystal's structure or ground state is in some doubt; see the notes after the results.", "values": {"plasma_frequency_eV": 1.93, "rms_fermi_velocity_1e5_m_per_s": 1.47, "resistivity_times_mean_free_path_1e-16_ohm_m2": 21.9, "lowest_plasma_frequency_eV": 1.69, "highest_plasma_frequency_eV": 2.25, "resistivity_times_mean_free_path_along_best_axis_1e-16_ohm_m2": 16.7, "resistivity_times_mean_free_path_along_worst_axis_1e-16_ohm_m2": 26.6}, "structure": {"cell": {"a": 9.118, "b": 4.046, "c": 7.253, "beta": 115.74}, "sites": [["V", "4i", 0.1137, 0, 0.1959], ["V", "4i", 0.1306, 0, 0.654], ["V", "4i", 0.364, 0, 0.0699], ["Rh", "4i", 0.3709, 0, 0.555], ["C", "4i", 0.123, 0, 0.9264]], "relaxed_in": "r²SCAN", "starting_structure": "a calculated one from the Alexandria database"}, "ground_state": {"method": "r²SCAN", "program": "dft", "energy_above_hull_meV_per_atom": 113, "magnetic_order": "antiferromagnetic", "kind_of_order_is_decided_in_this_method": false}, "notes_on_the_results": {"notes": ["The plasma frequency is 2.25 eV along b, 1.80 at 10° from the normal to the ab plane and 1.69 at 10° from a, with a root mean square of 1.93. On their own k-mesh, these sums have 0.79 states per eV and atom at the Fermi level.", "The resistivity times λ is 16.7 × 10⁻¹⁶ Ω m² along b, 25.1 at 14° from the normal to the ab plane and 26.6 at 14° from a, with a harmonic mean of 21.9.", "The remaining notes are on the crystal's structure and ground state.", "The magnetic order is undecided, since the lowest states are too close to rank with confidence. DFT often gives a metal weak moments that the real one lacks, so this one's may not be real."]}, "run_times": {"this_property": ["r²SCAN single point with band energies, 26 runs (20 atoms, 400 k-points, spin-polarised): from 30 s (bands at 104 k-points) to 2.9 min (bands at 363 k-points) on 16 vCPUs, summing to 34 min.", "BoltzTraP2, band interpolation and Boltzmann transport, 4 runs (20 atoms, 26 bands): from 5 s (104 irreducible k-points) to 24 s (1,815 irreducible k-points) on 4 vCPUs (AMD EPYC), summing to 42 s.", "BoltzTraP2, band interpolation and Boltzmann transport (20 atoms, 26 bands, 5,007 irreducible k-points): 74 s on 32 vCPUs (Intel Xeon).", "Together these used 9.9 vCPU-hours."]}}